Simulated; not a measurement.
{"formula": "BaSr6Mg2", "space_group": "P4/mmm", "property": "orbital make-up of the electronic states", "method": {"name": "r²SCAN, with Löwdin's projections of the states", "program": "our DFT code", "known_error": "In our tests on 61 crystals, our DFT code and VASP agreed within 0.05 eV on a centre and 1 point on a share nine times in ten, but another choice of orbitals often changes a share by 10 to 60% of itself, and typically moves a centre by 0.1 eV, or by 0.3 for an early metal's d and 0.7 for a metal's p."}, "notes": ["Our DFT code projects the states on free atoms' orbitals, made orthogonal by Löwdin's method, and our own script averages over energy, so counts and shares are approximate."], "caution": "Some of these results are doubtful; see the notes after them.", "structure": {"cell": {"a": 5.807, "c": 13.726}, "sites": [["Ba", "1a", 0, 0, 0], ["Sr", "1b", 0, 0, 0.5], ["Sr", "1d", 0.5, 0.5, 0.5], ["Sr", "4i", 0, 0.5, 0.2646], ["Mg", "2h", 0.5, 0.5, 0.107]], "relaxed_in": "r²SCAN", "starting_structure": "a calculated one from the Alexandria database"}, "values": {"filled_shells": null, "shares_at_the_fermi_level_percent": null}, "ground_state": {"method": "r²SCAN", "program": "our DFT code", "energy_above_hull_meV_per_atom": 87, "magnetic_order": "antiferromagnetic"}, "notes_on_the_results": {"notes": ["A run for this analysis departs from the ground state's: a moment differs by 0.21 μB. So one of the two isn't converged, or they are in different states. For that reason its figures, which follow, don't count as the crystal's values. Filled states per atom, of the shells that this analysis covers, with their centre, and in brackets their mean energies around the 10% and the 90% mark: Ba 5p, 6.0 electrons at −14.89 eV (−14.92 to −14.84). Energies are from the Fermi level, and states are counted down to −17 eV. A shell may have gaps between its marks, and a little weight in a distant band can pull either one far out.", "A run for this analysis departs from the ground state's: a moment differs by 0.21 μB. So one of the two isn't converged, or they are in different states. For that reason its figures, which follow, don't count as the crystal's values. States at the Fermi level, per eV and per atom of each element: Ba 5d 1.289 and Sr 4d 0.780. So the states there are 15% Ba 5d, 56% Sr 4d and 29% in other orbitals. The d shells of Ba and Sr are wide enough to take in part of their neighbours' states, so their shares can be too high. All the states, of both spins, per eV and atom: 0.934 at the Fermi level. Below it they average 1.106 over 0.3 eV and 0.785 over 1.5 eV, and above it 1.381 and 1.463. Within 1.5 eV of the Fermi level, and averaged over about 0.1 eV, that density is highest (1.79) at +1.25 eV. It is lowest (0.56) at the lower end of that range.", "The remaining notes are on the crystal's structure and ground state.", "Another structure of this formula, one from Alexandria in space group C2/m, lies 44 meV per atom below the crystal.", "DFT often gives a metal weak moments that the real one lacks, so this one's may not be real."]}, "run_times": {"this_property": ["Our DFT code, r²SCAN single point with density of states, 8 runs (18 atoms, 9×9×9 k-mesh for the density of states, spin-polarised): from 4.4 min (5×5×5 k-mesh) to 18 min (7×7×7 k-mesh) on 16 vCPUs (Intel Xeon), summing to 64 min.", "Of these, the runs added for the analysis of the shells (methods run: r²SCAN) used 7.6 vCPU-hours.", "Of these, the runs added for the analysis of the Fermi level (methods run: r²SCAN) used 9.5 vCPU-hours.", "A calculation may also rest on runs that weren't added for it."]}}